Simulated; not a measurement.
{"series": "Planar faults in rock-salt MgO", "what_changes": "the fault or slip", "about": "These values are gathered from the members' own records, and the series may have further members that aren't given here. A pair of members is compared in the methods that have both. The methods disagree on it if two put it in opposite orders, each by more than any stated margin, and it's otherwise too close to tell if one is within that margin. Signs are counted likewise. A percentage is null where the mean size is within the margin. Agreement between methods doesn't show that they're right.", "quantities": [{"quantity": "the fault's energy, in mJ/m²", "methods_and_checks": ["r²SCAN relaxed a member in the DFT code, with plane waves and PAW, and any other functional is a single point on that structure, scaled to its own volume but for HSE06 and TASK. Boundaries of this sort haven't been checked against measurements."], "members": [{"member": "coherent twin boundary through the anions on (1 1 1)", "r2SCAN": 692.0, "HSE06": 686.0, "PBEsol": 661.0, "LDA": 687.0}, {"member": "coherent twin boundary through the cations on (1 1 1)", "r2SCAN": 1118.0, "HSE06": 1107.0, "PBEsol": 1004.0, "LDA": 1072.0}], "agreement": {"margin": 2.0, "all methods": {"on_each_member's_sign": {"agree": 2, "disagree": 0}, "on_each_pair's_order": {"agree": 1, "disagree": 0}}, "HSE06 against r2SCAN": {"on_each_member's_sign": {"agree": 2, "disagree": 0}, "on_each_pair's_order": {"agree": 1, "disagree": 0}, "mean_difference": -8.5, "mean_absolute_difference_as_percent_of_the_mean_size": 0.9, "mean_absolute_difference_in_changes_between_members_as_percent_of_their_mean_size": 1.2}, "PBEsol against r2SCAN": {"on_each_member's_sign": {"agree": 2, "disagree": 0}, "on_each_pair's_order": {"agree": 1, "disagree": 0}, "mean_difference": -72.5, "mean_absolute_difference_as_percent_of_the_mean_size": 8.0, "mean_absolute_difference_in_changes_between_members_as_percent_of_their_mean_size": 19.5}, "LDA against r2SCAN": {"on_each_member's_sign": {"agree": 2, "disagree": 0}, "on_each_pair's_order": {"agree": 1, "disagree": 0}, "mean_difference": -25.5, "mean_absolute_difference_as_percent_of_the_mean_size": 2.8, "mean_absolute_difference_in_changes_between_members_as_percent_of_their_mean_size": 9.6}}}, {"quantity": "the narrowing of the gap in the repeated cell, in eV", "methods_and_checks": ["Repeating the fault confines an edge that it doesn't bind, which lessens a narrowing or makes it negative. A lone fault has no such part. r²SCAN relaxed a member in the DFT code, with plane waves and PAW, and any other functional is a single point on that structure, scaled to its own volume but for HSE06 and TASK. Against 12 measured falls of an exciton's energy at stacking faults, HSE06's narrowing had a median error of 23% (0.03 eV). It was within 15% for six of seven faults in 4H-SiC and 78% too large for the (4,1) fault, and 31 to 52% too small in GaN, ZnO and GaAs. Other boundaries' levels weren't checked. Cells half as long again moved five narrowings by 0.02 eV (14%) on average, and more than doubled 3C-SiC's, which is polar."], "members": [{"member": "coherent twin boundary through the anions on (1 1 1)", "HSE06": 0.357, "r2SCAN": 0.364, "TASK": 0.385}, {"member": "coherent twin boundary through the cations on (1 1 1)", "HSE06": 0.513, "r2SCAN": 0.505, "TASK": 0.623}], "agreement": {"margin": 0.01, "all methods": {"on_each_member's_sign": {"agree": 2, "disagree": 0}, "on_each_pair's_order": {"agree": 1, "disagree": 0}}, "r2SCAN against HSE06": {"on_each_member's_sign": {"agree": 2, "disagree": 0}, "on_each_pair's_order": {"agree": 1, "disagree": 0}, "mean_difference": -0.0005, "mean_absolute_difference_as_percent_of_the_mean_size": 1.7, "mean_absolute_difference_in_changes_between_members_as_percent_of_their_mean_size": 9.6}, "TASK against HSE06": {"on_each_member's_sign": {"agree": 2, "disagree": 0}, "on_each_pair's_order": {"agree": 1, "disagree": 0}, "mean_difference": 0.069, "mean_absolute_difference_as_percent_of_the_mean_size": 15.9, "mean_absolute_difference_in_changes_between_members_as_percent_of_their_mean_size": 52.6}}}]}